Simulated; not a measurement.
{"formula": "AuGa", "space_group": "Cmcm", "property": "plasma frequency and Fermi velocity", "method": {"name": "r²SCAN", "program": "The DFT code and BoltzTraP2 26.3.1", "known_error": "In our tests on 28 metals, its plasma frequencies missed the measured ones by 13% in the median and were mostly too high, most of all in the magnets Fe and FeSn, at 1.7 and 2.6 times the measured."}, "notes": ["BoltzTraP2 interpolated the bands from 2037 irreducible k-points. The sums over the Fermi surface are at 300 K, without spin–orbit coupling. The plasma frequency is Drude's, unscreened. All electrons are taken to have one mean free path λ, which isn't calculated. Correlations that make electrons heavier are left out."], "values": {"plasma_frequency_eV": 6.77, "rms_fermi_velocity_1e5_m_per_s": 10.5, "resistivity_times_mean_free_path_1e-16_ohm_m2": 11.8, "lowest_plasma_frequency_eV": 6.06, "highest_plasma_frequency_eV": 7.84, "resistivity_times_mean_free_path_along_best_axis_1e-16_ohm_m2": 9.14, "resistivity_times_mean_free_path_along_worst_axis_1e-16_ohm_m2": 13.9}, "structure": {"cell": {"a": 3.23, "b": 9.33, "c": 4.93}, "sites": [["Au", "4c", 0, 0.0877, 0.25], ["Ga", "4c", 0, 0.809, 0.25]], "relaxed_in": "r²SCAN", "starting_structure": "a calculated one from the Alexandria database"}, "ground_state": {"method": "r²SCAN", "program": "dft", "energy_above_hull_meV_per_atom": 34, "magnetic_order": "none"}, "notes_on_the_results": {"notes": ["The plasma frequency is 7.84 eV along c, 6.26 along a and 6.06 along b, with a root mean square of 6.77. On their own k-mesh, these sums have 0.30 states per eV and atom at the Fermi level.", "The resistivity times λ is 9.14 × 10⁻¹⁶ Ω m² along c, 13.6 along b and 13.9 along a, with a harmonic mean of 11.8.", "The remaining notes are on the crystal's structure and ground state.", "The crystal's relaxation began in space group P2_1/m with 4 atoms in the primitive cell, and ended within 0.03 Å of the higher symmetry of space group Cmcm.", "The crystal lies 34 meV per atom above another structure of this formula, a measured one (COD 9008926) in space group Pnma."]}, "run_times": {"this_property": ["r²SCAN single point with band energies, 3 runs (4 atoms, 600 k-points): from 17 s (bands at 288 k-points) to 28 s (bands at 320 k-points) on 4 vCPUs (Intel Xeon), summing to 63 s.", "r²SCAN single point with band energies, 2 runs (4 atoms, 600 k-points): 9 s (bands at 740 k-points) and 10 s (bands at 2,037 k-points) on 16 vCPUs (Intel Xeon).", "BoltzTraP2, band interpolation and Boltzmann transport, 3 runs (4 atoms, 4 bands): from 8 s (288 irreducible k-points) to 25 s (2,037 irreducible k-points) on 4 vCPUs (Intel Xeon), summing to 41 s.", "Together these used 12 vCPU-minutes."]}}